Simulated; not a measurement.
{"formula": "Hf5S8", "space_group": "R-3m", "property": "band gap", "method": {"name": "HSE06, without phonons or spin–orbit coupling", "program": "dft", "known_error": "In our tests HSE06 closed several narrow gaps, of up to 0.3 eV, and an optical one of 0.75 eV. A zero can also be false where the real crystal has a lower symmetry."}, "notes": ["The calculation keeps the crystal's symmetry, so it could miss a gap that needs orbitals or charges to order, or atoms to pair."], "caution": "The crystal's structure or ground state is in some doubt; see the notes after the results.", "values": {"band_gap_eV": 0.0}, "structure": {"cell": {"a": 7.187, "c": 17.764}, "sites": [["Hf", "3a", 0, 0, 0], ["Hf", "3b", 0, 0, 0.5], ["Hf", "9d", 0.5, 0, 0.5], ["S", "6c", 0, 0, 0.2479], ["S", "18h", 0.1647, 0.8353, 0.5855]], "relaxed_in": "r²SCAN", "starting_structure": "a guess, made by putting other elements into another crystal's structure, and relaxing or resizing it with learned potentials"}, "ground_state": {"method": "r²SCAN", "program": "dft", "energy_above_hull_meV_per_atom": 0, "band_gap_eV": 0.0, "band_gap_with_spin_orbit_eV": 0.0, "magnetic_order": "none"}, "notes_on_the_results": {"notes": ["The remaining notes are on the crystal's structure and ground state.", "Learned potentials relaxed some other structures of this formula and put them higher, and DFT didn't calculate them, so one may still be lower."]}, "run_times": {"this_property": ["HSE06 single point with band energies (13 atoms, 4×4×4 k-mesh, bands at 4 k-points): 2.0 min on 16 vCPUs (AMD EPYC)."]}}